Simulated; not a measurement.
{"formula": "RbScGeS3", "space_group": "P2_1/m", "property": "Bader charges", "method": {"name": "r²SCAN+rVV10, with Bader's analysis of the density", "program": "our DFT code", "known_error": "In our tests on over 100 crystals, our DFT code's and VASP's mean charges of an element differed by 0.01 e in the median, and by about 0.3 e at most, in perchlorates, where our DFT code's match a calculation with all the electrons."}, "notes": ["Sites are numbered by element in the order of the structure's list, and are given only where an element's atoms differ by 0.05 e or more.", "A Bader charge is not an oxidation state: in a salt it's usually smaller, and in an alloy it also counts how the atoms share the space.", "Our own script averages the atoms' charges, and gives any maximum of the density on a bond between two like atoms of a non-metal or metalloid to those atoms.", "The remaining notes are on the crystal's structure and ground state.", "The gap in r²SCAN+rVV10 is typically 20 to 30% too narrow, by our tests."], "values": {"mean_charges_e": {"Rb": 0.83, "Sc": 1.87, "Ge": 0.75, "S": -1.15}, "charges_of_unlike_sites_e": {"S1": -1.14, "S2": -1.3, "S3": -1.02}, "mean_basin_volumes_Å3": {"Rb": 27.2, "Sc": 10.0, "Ge": 17.2, "S": 30.9}}, "structure": {"cell": {"a": 8.331, "b": 3.746, "c": 10.473, "beta": 111.63}, "sites": [["Rb", "2e", 0.2255, 0.25, 0.269], ["Sc", "2e", 0.6281, 0.25, 0.1514], ["Ge", "2e", 0.135, 0.25, 0.5617], ["S", "2e", 0.1336, 0.25, 0.7807], ["S", "2e", 0.5972, 0.25, 0.9018], ["S", "2e", 0.6626, 0.25, 0.4114]], "relaxed_in": "r²SCAN+rVV10", "starting_structure": "a calculated one from the Open Quantum Materials Database"}, "ground_state": {"method": "r²SCAN+rVV10", "program": "our DFT code", "energy_above_hull_meV_per_atom": 27, "magnetic_order": "none"}, "notes_on_the_results": {"notes": ["The basins leave out 3% of the cell, where the density is under 0.001 electrons per bohr³."]}, "run_times": {"this_property": ["Our DFT code, r²SCAN+rVV10 single point with Bader charges (12 atoms, 120 k-points): 19 s on 16 vCPUs (Intel Xeon)."]}}